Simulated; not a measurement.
{"formula": "K3SnIrCl8", "space_group": "Pmn2_1", "property": "relaxed structure and formation energy", "method": {"name": "r²SCAN+rVV10", "program": "dft", "known_error": "On compounds with a large volume per atom in our tests, it missed measured formation enthalpies by 0.06 eV per atom and volumes by 1.7% on average. Its competing phases and elements may have used one too. Put on one zero, their energies agreed within 0.13 meV per atom in nine of ten, but about one magnetic run in fifty ended in another state."}, "notes": ["A learned potential took the relaxation's first steps, and DFT finished it. No distortion of lower symmetry was looked for, except any that an order of spins or orbitals brings, so the crystal may be unstable against one.", "The values with spin–orbit coupling rest on a further run, with no atom moved. All the others leave it out.", "The hull is built from a list of measured and predicted phases of these elements, in the same method. Most of those were relaxed by a learned potential and then loosely by DFT, which in a few left the potential's cell as it was.", "In our tests the cohesive energies of 22 transition metals missed by 0.4 eV per atom on average, and a compound carries its elements' errors in proportion.", "A label such as K1 counts that element's sites, in the structure's order.", "Our list of phases has no other structure of this formula, so none was compared.", "In our tests on compounds of Rh, Ir, Pd, Pt or Au with oxygen or a halogen, the gap in r²SCAN+rVV10 was typically 30 to 50% narrower than HSE06's, which may itself be too wide.", "With spin–orbit coupling a gap in r²SCAN+rVV10 is usually too narrow, so it needn't be nearer the real one than the gap without."], "values": {"formation_energy_eV_per_atom": -1.638, "energy_above_hull_meV_per_atom": 45, "cohesive_energy_eV_per_atom": 3.51, "band_gap_eV": 2.0, "gap_is_direct": true, "least_direct_gap_eV": 2.0, "density_g_per_cm3": 3.44, "volume_Å3_per_atom": 26.42, "magnetic_order": "none", "formation_energy_with_spin_orbit_eV_per_atom": -1.639, "band_gap_with_spin_orbit_eV": 1.85, "least_direct_gap_with_spin_orbit_eV": 1.85, "dimensions_of_bonding": 3, "is_polar": true, "nearest_neighbours_Å": {"Ir–Cl": 2.35, "Sn–Cl": 2.39, "K–Cl": 3.07}, "neighbours": {"K1": "9 Cl at 3.11 to 3.45 Å", "K2": "9 Cl at 3.07 to 3.42 Å", "Sn": "3 Cl (2 at 2.39 and 1 at 2.41 Å) and 1 Ir at 2.50 Å [SnCl₃, with angles of 95 and 99°]", "Ir": "5 Cl at 2.35 to 2.46 Å and 1 Sn at 2.50 Å", "Cl1 and Cl5": "1 Sn at 2.39 to 2.41 Å and 3 K at 3.22 to 3.45 Å", "Cl2": "1 Ir at 2.46 Å and 5 K (2 at 3.25, 2 at 3.28 and 1 at 3.43 Å)", "Cl3": "1 Ir at 2.39 Å and 4 K (2 at 3.30 and 2 at 3.42 Å)", "Cl4 and Cl6": "1 Ir at 2.35 to 2.37 Å and 3 K at 3.07 to 3.19 Å"}, "shortest_distances_of_other_pairs_Å": {"K–Ir": 3.93}, "lowest_mixture_of_other_formulas": [{"formula": "K2SnCl6", "space_group": "P2_1/c", "share_of_atoms": 0.692, "formation_energy_eV_per_atom": -1.794, "structure_is_from": "the Materials Project"}, {"formula": "K3IrCl6", "space_group": "P2_1/c", "share_of_atoms": 0.256, "formation_energy_eV_per_atom": -1.717, "structure_is_from": "the Materials Project"}, {"formula": "Ir", "share_of_atoms": 0.051}], "energy_above_that_mixture_meV_per_atom": 45}, "structure": {"cell": {"a": 9.325, "b": 9.516, "c": 7.742}, "sites": [["K", "2a", 0, 0.1374, 0], ["K", "4b", 0.2401, 0.6247, 0.0766], ["Sn", "2a", 0, 0.9096, 0.4858], ["Ir", "2a", 0, 0.6919, 0.6665], ["Cl", "2a", 0, 0.1528, 0.5735], ["Cl", "2a", 0, 0.4709, 0.8307], ["Cl", "2a", 0, 0.5635, 0.4018], ["Cl", "2a", 0, 0.8158, 0.9288], ["Cl", "4b", 0.1946, 0.9352, 0.2868], ["Cl", "4b", 0.2539, 0.6889, 0.672]], "relaxed_in": "r²SCAN+rVV10", "before_relaxation": {"source": "a calculated one from the Materials Project", "space_group": "Pmn2_1", "cell": {"a": 9.686, "b": 9.735, "c": 8.049}, "sites": [["K", "2a", 0, 0.1378, 0], ["K", "4b", 0.241, 0.6266, 0.0687], ["Sn", "2a", 0, 0.904, 0.483], ["Ir", "2a", 0, 0.6895, 0.662], ["Cl", "2a", 0, 0.1432, 0.5772], ["Cl", "2a", 0, 0.4741, 0.8208], ["Cl", "2a", 0, 0.5626, 0.4065], ["Cl", "2a", 0, 0.8116, 0.9173], ["Cl", "4b", 0.1878, 0.9331, 0.2878], ["Cl", "4b", 0.2464, 0.6862, 0.6671]]}}, "notes_on_the_results": {"notes": ["The formation energy is relative to bcc K, grey Sn, fcc Ir and Cl₂ molecules.", "No moments survive from a start with parallel spins.", "The band gap is direct, at the zone-boundary point k = (0, 0.5, 0). Here k is in the reciprocal axes of the conventional cell."]}, "run_times": {"relaxation_and_ground_state": ["The learned potential PET-MAD, first guess at the structure, which DFT may not use (26 atoms): 15 s on 4 vCPUs (AMD EPYC).", "r²SCAN+rVV10 single point, 2 runs (26 atoms): 23 s (54 k-points) and 24 s (3×3×3 k-mesh, spin-polarised) on 16 vCPUs (AMD EPYC).", "r²SCAN+rVV10 single point (26 atoms, 12 k-points): 27 s on 4 vCPUs (AMD EPYC).", "r²SCAN+rVV10 relaxation (26 atoms, 3×3×3 k-mesh, 6 steps): 23 s on 16 vCPUs (AMD EPYC).", "r²SCAN+rVV10 single point with band energies, 2 runs (26 atoms, 3×3×3 k-mesh): 20 s (bands at 13 k-points) and 35 s (bands at 43 k-points) on 16 vCPUs (AMD EPYC).", "r²SCAN+rVV10+SOC single point with band energies, 2 runs (26 atoms, 12 k-points): 44 s (bands at 12 k-points) and 48 s (with a search for the band edges over many further k-points) on 16 vCPUs (AMD EPYC).", "Together these used 61 vCPU-minutes."]}}